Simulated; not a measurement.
{"formula": "Y2Zr3Ga4", "space_group": "P2_1/c", "property": "plasma frequency and Fermi velocity", "method": {"name": "r²SCAN", "program": "The DFT code and BoltzTraP2 26.3.1", "known_error": "In our tests on 28 metals, its plasma frequencies missed the measured ones by 13% in the median and were mostly too high, most of all in the magnets Fe and FeSn, at 1.7 and 2.6 times the measured."}, "notes": ["BoltzTraP2 interpolated the bands from 413 irreducible k-points. The sums over the Fermi surface are at 300 K, without spin–orbit coupling. The plasma frequency is Drude's, unscreened. All electrons are taken to have one mean free path λ, which isn't calculated. Correlations that make electrons heavier are left out.", "These are the figures of the magnetic order that is given, and can change much with that order.", "The remaining notes are on the crystal's structure and ground state.", "r²SCAN can give a metal moments that are too large, or that the real one lacks, and can choose the wrong order."], "values": {"plasma_frequency_eV": 1.54, "rms_fermi_velocity_1e5_m_per_s": 1.87, "resistivity_times_mean_free_path_1e-16_ohm_m2": 41.6, "lowest_plasma_frequency_eV": 1.36, "highest_plasma_frequency_eV": 1.7, "resistivity_times_mean_free_path_along_best_axis_1e-16_ohm_m2": 34.3, "resistivity_times_mean_free_path_along_worst_axis_1e-16_ohm_m2": 52.6, "spin_polarisation_of_current_percent": 60}, "structure": {"cell": {"a": 7.515, "b": 7.54, "c": 7.25, "beta": 107.69}, "sites": [["Y", "4e", 0.3085, 0.1736, 0.4288], ["Zr", "2a", 0, 0, 0], ["Zr", "4e", 0.2504, 0.6808, 0.2514], ["Ga", "4e", 0.006, 0.1212, 0.627], ["Ga", "4e", 0.4209, 0.5352, 0.6334]], "relaxed_in": "r²SCAN", "starting_structure": "a calculated one from the Alexandria database"}, "ground_state": {"method": "r²SCAN", "program": "dft", "energy_above_hull_meV_per_atom": 6, "magnetic_order": "ferromagnetic"}, "notes_on_the_results": {"notes": ["The plasma frequency is 1.70 eV along b, 1.53 at 2° from c and 1.36 at 2° from the normal to the bc plane, with a root mean square of 1.54.", "The resistivity times λ is 34.3 × 10⁻¹⁶ Ω m² along b, 41.7 at 8° from c and 52.6 at 8° from the normal to the bc plane, with a harmonic mean of 41.6.", "The mean plasma frequency is 1.37 eV for the majority spin and 0.69 eV for the minority spin, which add in squares. In these sums the two spins have 0.46 and 0.10 states per eV and atom, with root-mean-square velocities of 1.85 and 1.96 × 10⁵ m/s. With one relaxation time, the current's spin polarisation is 60%, in favour of the majority spin."]}, "run_times": {"this_property": ["r²SCAN single point with band energies, 5 runs (18 atoms, 240 k-points, spin-polarised): from 63 s (bands at 64 k-points) to 2.4 min (bands at 320 k-points) on 16 vCPUs, summing to 8.5 min.", "BoltzTraP2, band interpolation and Boltzmann transport, 3 runs (18 atoms): from 4 s (22 bands, 64 irreducible k-points) to 5 s (22 bands, 165 irreducible k-points) on 4 vCPUs (Intel Xeon), summing to 13 s.", "Together these used 2.3 vCPU-hours."]}}